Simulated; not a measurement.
{"formula": "Ir2Pt", "space_group": "P-3m1", "property": "plasma frequency and Fermi velocity", "method": {"name": "r²SCAN", "program": "The DFT code and BoltzTraP2 26.3.1", "known_error": "In our tests on 28 metals, its plasma frequencies missed the measured ones by 13% in the median and were mostly too high, most of all in the magnets Fe and FeSn, at 1.7 and 2.6 times the measured."}, "notes": ["BoltzTraP2 interpolated the bands from 1103 irreducible k-points. The sums over the Fermi surface are at 300 K, without spin–orbit coupling. The plasma frequency is Drude's, unscreened. All electrons are taken to have one mean free path λ, which isn't calculated. Correlations that make electrons heavier are left out."], "values": {"plasma_frequency_eV": 8.22, "rms_fermi_velocity_1e5_m_per_s": 5.83, "resistivity_times_mean_free_path_1e-16_ohm_m2": 4.73, "lowest_plasma_frequency_eV": 7.26, "highest_plasma_frequency_eV": 8.65, "resistivity_times_mean_free_path_along_best_axis_1e-16_ohm_m2": 4.35, "resistivity_times_mean_free_path_along_worst_axis_1e-16_ohm_m2": 5.74}, "structure": {"cell": {"a": 2.743, "c": 6.708}, "sites": [["Ir", "2d", "1/3", "2/3", 0.3403], ["Pt", "1a", 0, 0, 0]], "relaxed_in": "r²SCAN", "starting_structure": "a calculated one from the Alexandria database"}, "ground_state": {"method": "r²SCAN", "program": "dft", "energy_above_hull_meV_per_atom": 47, "magnetic_order": "none"}, "notes_on_the_results": {"notes": ["The plasma frequency is 8.65 eV in the ab plane and 7.26 along c, with a root mean square of 8.22. On their own k-mesh, these sums have 1.11 states per eV and atom at the Fermi level.", "The resistivity times λ is 4.35 × 10⁻¹⁶ Ω m² in the ab plane and 5.74 along c, with a harmonic mean of 4.73."]}, "run_times": {"this_property": ["r²SCAN single point with band energies, 5 runs (3 atoms, 1,125 k-points): from 8 s (bands at 204 k-points) to 16 s (bands at 1,103 k-points) on 4 vCPUs (AMD EPYC), summing to 58 s.", "BoltzTraP2, band interpolation and Boltzmann transport, 3 runs (3 atoms, 8 bands): from 18 s (449 irreducible k-points) to 26 s (1,103 irreducible k-points) on 4 vCPUs (AMD EPYC), summing to 64 s.", "Together these used 8.1 vCPU-minutes."]}}